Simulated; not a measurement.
{"series": "desorption of a radical, as the reaction changes (crystal: diamond; face: (110); cover of the other sites: H; other atom's group: H; at a surface C atom)", "what_changes": "the reaction", "about": "These values are gathered from the members' own records, and the series may have further members that aren't given here. A pair of members is compared in the methods that have both. The methods disagree on it if two put it in opposite orders, each by more than any stated margin, and it's otherwise too close to tell if one is within that margin. Signs are counted likewise. A percentage is null where the mean size is within the margin. Agreement between methods doesn't show that they're right.", "quantities": [{"quantity": "the desorption energy, in eV", "methods_and_checks": ["Plane-wave PAW DFT on slabs in the DFT code, with no zero-point terms. A learned potential proposed the structures, r²SCAN+rVV10 converged them, and any other method is a single point on those. Too few measurements were found to check this sort of step. Against the measured barrier to methyl's desorption from GaAs(001), whose face and coverage needn't be ours, r²SCAN+rVV10 was 0.37 eV too low (19% of its size). On the same structures the error was 0.26 eV (13%) in HSE06-D3(BJ), 0.36 eV (18%) in rev-vdW-DF2, 0.74 eV (38%) in RPBE. RPBE has no dispersion term, so can put a state that dispersion binds, as it does a large adsorbed molecule, far too high. The methods' agreement is therefore also counted without it."], "members": [{"member": "CH₃* → CH₃(g)", "r²SCAN+rVV10": 2.69, "HSE06-D3(BJ)": 2.97, "rev-vdW-DF2": 2.96, "RPBE": 2.18, "ωB97M-V": 3.2}, {"member": "Cl* → Cl(g)", "r²SCAN+rVV10": 3.12, "HSE06-D3(BJ)": 3.2, "rev-vdW-DF2": 3.27, "RPBE": 2.57, "ωB97M-V": 3.34}, {"member": "H* → H(g)", "r²SCAN+rVV10": 4.19, "HSE06-D3(BJ)": 4.27, "rev-vdW-DF2": 4.34, "RPBE": 4.01, "ωB97M-V": 4.49}, {"member": "NH₂* → NH₂(g)", "r²SCAN+rVV10": 3.0, "HSE06-D3(BJ)": 3.21, "rev-vdW-DF2": 3.26, "RPBE": 2.47, "ωB97M-V": 3.43}, {"member": "SiH₃* → SiH₃(g)", "r²SCAN+rVV10": 2.64, "HSE06-D3(BJ)": 2.92, "rev-vdW-DF2": 2.78, "RPBE": 1.96, "ωB97M-V": 3.14}], "agreement": {"margin": 0.03, "all methods but RPBE": {"on_each_member's_sign": {"agree": 5, "disagree": 0}, "on_each_pair's_order": {"agree": 9, "disagree": 1}}, "all methods": {"on_each_member's_sign": {"agree": 5, "disagree": 0}, "on_each_pair's_order": {"agree": 9, "disagree": 1}}, "HSE06-D3(BJ) against r²SCAN+rVV10": {"on_each_member's_sign": {"agree": 5, "disagree": 0}, "on_each_pair's_order": {"agree": 9, "disagree": 0, "too_close_to_tell": 1}, "mean_difference": 0.186, "mean_absolute_difference_as_percent_of_the_mean_size": 5.9, "mean_absolute_difference_in_changes_between_members_as_percent_of_their_mean_size": 17.0}, "rev-vdW-DF2 against r²SCAN+rVV10": {"on_each_member's_sign": {"agree": 5, "disagree": 0}, "on_each_pair's_order": {"agree": 9, "disagree": 0, "too_close_to_tell": 1}, "mean_difference": 0.194, "mean_absolute_difference_as_percent_of_the_mean_size": 6.2, "mean_absolute_difference_in_changes_between_members_as_percent_of_their_mean_size": 10.5}, "ωB97M-V against r²SCAN+rVV10": {"on_each_member's_sign": {"agree": 5, "disagree": 0}, "on_each_pair's_order": {"agree": 9, "disagree": 1}, "mean_difference": 0.392, "mean_absolute_difference_as_percent_of_the_mean_size": 12.5, "mean_absolute_difference_in_changes_between_members_as_percent_of_their_mean_size": 22.1}, "RPBE against r²SCAN+rVV10": {"on_each_member's_sign": {"agree": 5, "disagree": 0}, "on_each_pair's_order": {"agree": 10, "disagree": 0}, "mean_difference": -0.49, "mean_absolute_difference_as_percent_of_the_mean_size": 15.7, "mean_absolute_difference_in_changes_between_members_as_percent_of_their_mean_size": 29.5}}}]}